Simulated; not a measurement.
{"formula": "Ca3BiSb", "space_group": "Pmmn", "property": "Bader charges", "method": {"name": "r²SCAN+rVV10, with Bader's analysis of the density", "program": "our DFT code", "known_error": "In our tests on over 100 crystals, our DFT code's and VASP's mean charges of an element differed by 0.01 e in the median, and by about 0.3 e at most, in perchlorates, where our DFT code's match a calculation with all the electrons."}, "notes": ["A Bader charge is not an oxidation state: in a salt it's usually smaller, and in an alloy it also counts how the atoms share the space.", "Our own script averages the atoms' charges, and gives any maximum of the density on a bond between two like atoms of a non-metal or metalloid to those atoms.", "The values leave out spin–orbit coupling.", "The remaining notes are on the crystal's structure and ground state.", "Without spin–orbit coupling, the gap in r²SCAN+rVV10 of a compound of Pb, Bi or Po can be far wider than the real one, as it is in PbTe and Bi₂Te₃.", "With spin–orbit coupling a gap in r²SCAN+rVV10 is usually too narrow, so it needn't be nearer the real one than the gap without."], "structure": {"origin_choice": 2, "cell": {"a": 4.706, "b": 7.545, "c": 9.397}, "sites": [["Ca", "2a", 0.25, 0.25, 0.0648], ["Ca", "4e", 0.25, 0.0154, 0.6735], ["Bi", "2b", 0.25, 0.75, 0.1477], ["Sb", "2a", 0.25, 0.25, 0.3949]], "relaxed_in": "r²SCAN+rVV10", "starting_structure": "a calculated one from the Alexandria database"}, "values": {"mean_charges_e": {"Ca": 1.39, "Bi": -2.06, "Sb": -2.1}, "mean_basin_volumes_Å3": {"Ca": 16.5, "Bi": 62.5, "Sb": 54.8}}, "ground_state": {"method": "r²SCAN+rVV10", "program": "our DFT code", "energy_above_hull_meV_per_atom": 23, "magnetic_order": "none"}, "run_times": {"this_property": ["Our DFT code, r²SCAN+rVV10 single point with Bader charges (10 atoms, 108 k-points): 25 s on 4 vCPUs (AMD EPYC)."]}}